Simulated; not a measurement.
{"formula": "Ba2P2Se6", "space_group": "P2_1/c", "property": "phonon-limited carrier mobility", "of": {"carriers": "electrons"}, "method": {"name": "Iterated Boltzmann equation with all phonons and electron–phonon matrix elements in PBEsol at the structure given, dipoles and quadrupoles included, on bands that our own script fitted to HSE06's, without spin–orbit coupling", "program": "ABINIT 10.8.3, and our DFT code for HSE06's bands"}, "notes": ["The conductivity mass is the harmonic mean over three axes.", "Values without an axis are means over directions.", "The remaining notes are on the crystal's structure and ground state.", "The gap in r²SCAN+rVV10 is typically 20 to 30% too narrow, by our tests."], "caution": "Some of these results are doubtful; see the notes after them.", "values": {"drift_mobility_300K_cm2_per_V_s": null, "weighted_mobility_300K_cm2_per_V_s": null, "diffusion_coefficient_300K_cm2_per_s": null, "momentum_relaxation_time_300K_fs": null, "acoustic_branches_share_of_resistance_to_nearest_5_percent": null, "conductivity_mass_300K_in_electron_masses": 1.2, "principal_conductivity_mass_300K_in_electron_masses": [1.0, 1.3, 1.4], "density_of_states_mass_of_all_valleys_300K_in_electron_masses": 2.5, "effective_density_of_states_300K_1e19_per_cm3": 10, "modelled_seebeck_coefficient_at_1e18_per_cm3_300K_microvolt_per_K": -530, "modelled_highest_power_factor_300K_microwatt_per_cm_K2": null, "electronic_permittivity": 5.6, "static_permittivity": 10.1, "highest_phonon_energy_meV": 59}, "structure": {"cell": {"a": 7.037, "b": 7.861, "c": 12.436, "beta": 123.63}, "sites": [["Ba", "4e", 0.2096, 0.0925, 0.2498], ["P", "4e", 0.1054, 0.6116, 0.0599], ["Se", "4e", 0.1449, 0.202, 0.9631], ["Se", "4e", 0.2847, 0.706, 0.9734], ["Se", "4e", 0.3255, 0.5173, 0.2571]], "relaxed_in": "r²SCAN+rVV10", "starting_structure": "a measured one from the Crystallography Open Database"}, "ground_state": {"method": "r²SCAN+rVV10", "program": "our DFT code", "energy_above_hull_meV_per_atom": 0, "magnetic_order": "none"}, "notes_on_the_results": {"notes": ["The mobility isn't shown to be converged with the carriers' mesh of wavevectors.", "The power factor isn't converged with the carriers' mesh of wavevectors.", "The electrons lie in four valleys near k = (0.13, 0.34, −0.5) in the cell's reciprocal vectors. The band's next minimum is 0.10 eV further from the gap, in one valley at the zone-boundary point k = (0.5, 0, 0) in the cell's reciprocal vectors. The valleys' places and number are PBEsol's. HSE06 can misplace one valley against another by 0.1 eV, which could change the mobility severalfold.", "The acoustic phonons (the three lowest branches) cause less than about 3% of the resistance, as found by a run with them alone, though its mesh may be too coarse for that to hold.", "The permittivities are PBEsol's, with its gap widened by 1.02 eV, as much as HSE06 widens it between PBEsol's edges. 1/ε∞ − 1/ε₀, together with the polar phonons' energy, sets how strongly those of long wavelength scatter. At shorter wavelengths the scattering keeps more of PBEsol's own screening.", "The Seebeck coefficient and the power factor are from a model with these carriers alone, in which the conductivity is a power of the energy, fitted to the Boltzmann equation's solution. The power factor is the highest within the doping that the model covers, at about 6 × 10¹⁹ per cm³. The model leaves out scattering by dopants, screening by their carriers, and phonon drag. In our tests on 19 samples of seven crystals, within the doping that it covers, the model gave 0.3 to 1.4 times the measured Seebeck coefficients, and typically 0.8 times. It gave 1.2 to 6 times four measured power factors. Whether a crystal with so wide a gap can be doped that far isn't calculated. With a third as many wavevectors the power factor is 97% higher, so it isn't converged and is probably too high.", "With PBEsol's own bands (conductivity mass 1.2 mₑ) and electronic permittivity (6.4), the mobility would be about the same. With a third as many wavevectors for the carriers, the mobility is 105% higher, so the value isn't converged. That is for the mean. The coarser mesh gives principal values of 3.2, 15 and 30, so the mobility isn't converged in any direction. That coarser mesh, or one like it, gave the acoustic phonons' share and the values on PBEsol's own bands, which may be far off, so the share isn't among the values.", "The run's two meshes differ by a factor of over 1.5 in the mean mobility, the mobility along the best axis, the weighted mobility, the relaxation time and the power factor, which therefore aren't among the values.", "The electrons are scattered so strongly that they may be trapped as polarons and hop. Their mobility would then be far lower than the one calculated.", "The mobility comes out at 7.9 cm²/(V s) as a mean over directions, with principal values of 6.8, 8.3 and 8.7.", "The relaxation time comes out at 5.4 fs.", "The power factor comes out at 2.3 μW/(cm K²).", "Whatever is calculated from the mean mobility is left out of the values with it.", "The remaining notes are on the crystal's structure and ground state.", "Learned potentials relaxed some other structures of this formula and put them higher, and DFT didn't calculate them, so one may still be lower."], "on_the_method": {"known_error": "It leaves out defects, dopants, polarons and two-phonon scattering, and our tests, in which ten mobilities came out 0.7 to 3.2 times those measured, had no run that failed a check, as this one did."}}, "run_times": {"this_property": ["ABINIT, PBEsol search for band valleys with its ground state (20 atoms): 33 min on 32 vCPUs (AMD EPYC).", "ABINIT, PBEsol DFPT electron–phonon coupling with its ground state and iterative Boltzmann mobilities (20 atoms, 12-point q-mesh, k-meshes up to 18×8×10 near the band edge): 4.5 h on 60 vCPUs (AMD EPYC)."]}}